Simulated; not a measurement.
{"fragment": "SiH2Cl2", "formula": "SiH2Cl2", "covered_by": "CO*, 4 in the cell, or 3.6 a nm²", "face": "CoSi₂(111)", "about": "Part of a network of reactions for the thermal atomic layer deposition of CoSi2 on itself. The slab was cut from the crystal at rev-vdW-DF2's lattice (a = 5.349 Å), and is 10.7 Å thick, with its lowest 50% of atoms held and Si outermost. In rev-vdW-DF2 it had the lowest surface energy of 18 endings of 9 low-index faces that aren't polar, each in its smallest cell, at chemical potentials midway between those of the film's equilibria with its two neighbouring solids. In rev-vdW-DF2's tests of this slab with Cl, CO and an adatom, a finer k-mesh than the energies' moved an energy of adsorption by up to 0.02 eV (1.6%), a wider cell (where the site was the same) by 0.01 eV (1.2%), and more held layers by 0.09 eV (7.5%), where the percentages are of those energies' mean size.", "method": "Plane-wave PAW DFT in our DFT code. rev-vdW-DF2 made the structures and vibrations, from starts that learned potentials proposed, and r²SCAN+rVV10, optB88-vdW and RPBE are single points on those structures. optB88-vdW is close kin to rev-vdW-DF2, so their agreement shows little. RPBE has no dispersion, so it binds large fragments too weakly, to the slab and to each other. A star marks what is adsorbed. Energies are electronic, with no zero-point energy unless they say so. PET-MAD ran with D3 dispersion. The slab is Co36Si72, with its lowest 54 atoms held, in a cell of 1.12 nm² by 30 Å, with a dipole correction. Its k-mesh is 2×2 shifted for structures and 3×3 shifted for energies, which are extrapolated from a Gaussian smearing of 0.2 eV. Each energy had a search for lower electronic states. rev-vdW-DF2's also tested for a magnet, and the other methods have spin only where it found one. In a bond or a structure the slab's atoms are marked (s) and the layer's (l), and z is from the slab's highest atom under the layer alone. Atoms count as bonded within 1.22 times the sum of their covalent radii plus 0.1 Å, and hollows of different stacking aren't told apart. Wavenumbers are with the slab held still, so by the reduced mass the stretch of a bond to one of its atoms is too low, by up to about half where that atom is much the lighter. The layer is held still too, so the stretch of a heavy atom's bond to one of its light atoms can be several times too low. The layer's copies are spectators, and whatever the equation names is added to them. Every structure has that same count, which stay whole on the slab but are arranged anew, and its energy is taken against the layer alone, as its own search arranged it, which needn't be the lowest way. What is added can squeeze the spectators into the rest of a small cell, which can cost more than on a wide face at this coverage. Only a metal atom that is added, bare or in a complex, may bond to spectators, and not if one of its ligands is their like. Any other bond to one counts as another species, and so as another step. Whether such a layer would form, or last at a process's temperature, isn't tested here.", "the_layer_alone_in_rev-vdW-DF2": {"copies_by_their_bonds": {"C to 1 Co": 4}}, "known_errors": ["Against 9 binding energies of H, O and small molecules on Ru, Rh and Ir, derived from measurements, the mean absolute error was 0.33 eV (29% of the mean size) in rev-vdW-DF2, 0.49 (43%) in r²SCAN+rVV10, 0.33 (29%) in optB88-vdW and 0.29 (25%) in RPBE. In rev-vdW-DF2, all of them were too strong. RPBE's error is mostly that of NH₃ and two alkanes, which it binds too weakly or not at all. In rev-vdW-DF2, 7 differences between them of over 0.2 eV (0.61 on average) were 25% off, and 100% had the right sign. So rev-vdW-DF2 missed our pass mark (0.2 eV and 25%, with differences under 50% off and 85% right in sign). Trends between faces are barely tested. No measured case had a halogen, a precursor or a large ligand, or was on Mo or a compound.", "That check is of clean faces. Among spectators only two values were checked, water's binding among O on Ru and CO's barrier to burning among O on Rh (with 0.44 of a layer, against the measured 0.5), and the mean absolute error was 0.18 eV (20% of the mean size) in rev-vdW-DF2, 0.33 (37%) in r²SCAN+rVV10, 0.18 (21%) in optB88-vdW and 0.27 (30%) in RPBE. These are too few for a pass.", "A lower arrangement may exist. A fragment that is no step's reactant has seldom had such a start.", "Of 161 random states and tops on covered faces, a search twice as long from another seed found one lower by over 0.1 eV for 29 (18%), by 1.12 eV at most, and only a higher one for 25. It found one for 1 of the 2 that had none.", "In 14 random cases with no spin in the narrower cells, VASP's r²SCAN+rVV10 gave the saddles' heights over their two ends within 0.008 eV of this program's on average (1.0% of their mean size), and 0.04 eV at worst."], "search": "The learned potential PET-MAD relaxed 56 starts, and then 48 changes to the lowest. The starts brought the free molecule down onto the layer or into a hole in it, or took its poses from the clean face, so a lower form may lie behind a barrier. Another learned potential relaxed the lowest again. DFT relaxed 3 of the proposed structures.", "reaction": "SiH2Cl2(g) → SiH2Cl2*", "its_energy_eV": {"covered": {"rev-vdW-DF2": -0.45, "r²SCAN+rVV10": -0.46, "optB88-vdW": -0.58, "RPBE": 0.26, "range": "0.84 eV, 192% of their mean size (0.13 eV without RPBE)", "signs": "differ, but only by RPBE's"}, "clean": {"rev-vdW-DF2": -0.35, "r²SCAN+rVV10": -0.36, "optB88-vdW": -0.44, "RPBE": 0.18}}, "rise_from_the_clean_face_eV": {"rev-vdW-DF2": -0.1, "r²SCAN+rVV10": -0.1, "optB88-vdW": -0.13, "RPBE": 0.08, "range": "0.21 eV, 205% of their mean size (0.03 eV without RPBE)", "signs": "differ, but only by RPBE's"}, "in_rev-vdW-DF2": {"bonded": "it lies clear of the slab", "bonded_on_the_clean_face": "no bond to the slab", "bonds_to_the_slab_Å": "none, and the nearest contact is 3.09 Å", "own_bonds_Å": {"Cl1–Si2": 2.06, "Si2–H3": 1.48, "Si2–H4": 1.48, "Si2–Cl5": 2.06}, "bader_charge_e": 0.0, "bader_charges_e": {"Cl1": -0.74, "Si2": 2.74, "H3": -0.62, "H4": -0.64, "Cl5": -0.74}, "work_function_eV": {"the_layer_alone": 5.38, "with_it": 5.03}, "wavenumbers_cm-1": "23 39 45 45 53 88 180 494 541 563 679 824 904 2179 2219", "to_the_nearest_spectators_Å": ["Cl5–O(l) 3.50", "Cl5–O(l) 3.51", "Cl1–O(l) 3.51"], "structure_Å": "Cl1 0.00 0.00 3.32; Si2 2.02 0.10 3.73; H3 2.19 0.36 5.18; H4 2.63 1.13 2.86; Cl5 2.89 -1.72 3.29; O(l) 5.85 0.02 2.62; O(l) -0.09 -3.43 2.61; O(l) 0.16 3.43 2.61"}, "run_times": ["a search for a fragment's layers with the learned potential PET-MAD (144 atoms): 5,457 s on 16 vCPUs (AMD EPYC).", "anneals by molecular dynamics, and relaxations with a learned potential, and not DFT (116 atoms): 148 s on one shared H100.", "relaxations with a learned potential, and not DFT, 2 runs (116 to 121 atoms): 1 to 3 s each on one shared H100.", "rev-vdW-DF2 relaxation of a slab in our DFT code, 6 runs (116 to 121 atoms): 117 to 419 s each on 16 vCPUs (AMD EPYC, Intel Xeon).", "rev-vdW-DF2 single point on a slab in our DFT code, with a search for lower electronic states, 4 runs (116 to 121 atoms): 44 to 869 s each on 16 vCPUs (AMD EPYC, Intel Xeon).", "a search for a fragment's poses with the learned potential PET-MAD (113 atoms): 356 s on 16 vCPUs (AMD EPYC).", "a search for a fragment's poses among spectators with the learned potential PET-MAD (121 atoms): 483 s on 16 vCPUs (AMD EPYC).", "r²SCAN+rVV10 single point on a slab in our DFT code, with a search for lower electronic states, 2 runs (116 to 121 atoms): 513 to 807 s each on 16 vCPUs (Intel Xeon).", "optB88-vdW single point on a slab in our DFT code, with a search for lower electronic states, 2 runs (116 to 121 atoms): 83 to 160 s each on 16 vCPUs (AMD EPYC).", "RPBE single point on a slab in our DFT code, with a search for lower electronic states, 2 runs (116 to 121 atoms): 39 to 143 s each on 16 vCPUs (AMD EPYC, Intel Xeon).", "rev-vdW-DF2 force constants of an adsorbate by finite differences in our DFT code (121 atoms): 626 s on 16 vCPUs (AMD EPYC)."]}